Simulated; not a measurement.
{"formula": "Ba2LaAg5S6", "space_group": "C2/m", "property": "surface energy and band edges", "of": {"face": "(1 0 -1)", "termination": "Ag, with AgS at 0.77 Å beneath it as cut"}, "method": {"name": "r²SCAN on a slab, with HSE06 for the band edges that are marked so", "program": "dft", "known_error": "In our tests on ten faces, ionisation energies were on average 0.4 eV off in HSE06 and 0.8 in r²SCAN, and up to 1.1 and 1.7 too low (MgO), and seven faces' affinities 0.3 and 0.4 eV off on average, and up to 0.9 and 1.2; the surface energy is untested."}, "notes": ["The cut isn't flat, but goes round some atoms.", "The cut breaks 8.2 Ag–S (2.56 to 2.93 Å) and 5.4 Ba–S (3.29 Å) bonds per nm², besides 2.7 Ag–Ag (2.84 Å) contacts, for the two new faces together.", "The slab is bare and stoichiometric. A learned potential (PET-OMat) chose its cut and starting positions, from which r²SCAN relaxed it, with its middle held. A reconstruction may have been missed.", "The remaining notes are on the crystal's structure and ground state.", "r²SCAN puts Cu's and Ag's filled d levels too high, so such a compound's gap is typically 0.6 to 1.1 eV too narrow, and can close."], "values": {"surface_energy_J_per_m2": 0.49, "ionisation_energy_eV": 4.84, "electron_affinity_eV": 3.14, "ionisation_energy_hse06_eV": 5.21, "electron_affinity_hse06_eV": 2.96, "gap_at_face_eV": 1.7, "tensile_surface_stress_averaged_over_directions_N_per_m": -0.4, "outer_atoms_move_out_from_slab_middle_A": {"Ag": -0.31}}, "structure": {"cell": {"a": 14.033, "b": 4.266, "c": 11.261, "beta": 94.75}, "sites": [["Ag", "2a", 0, 0, 0], ["Ag", "4i", 0.0195, 0, 0.2533], ["Ag", "4i", 0.3563, 0, 0.0358], ["Ba", "4i", 0.251, 0, 0.709], ["La", "2d", 0, 0.5, 0.5], ["S", "4i", 0.1322, 0, 0.4477], ["S", "4i", 0.1581, 0, 0.0996], ["S", "4i", 0.414, 0, 0.2574]], "relaxed_in": "r²SCAN", "starting_structure": "a measured one from the Crystallography Open Database", "slab": {"atoms": 70, "thickness_A": 22.8, "surface_cell": {"a": 4.27, "b": 17.25, "gamma": 90.0}}}, "ground_state": {"method": "r²SCAN", "program": "dft", "energy_above_hull_meV_per_atom": 0, "magnetic_order": "none"}, "run_times": {"this_property": ["The learned potential PET-OMat, first guess at the structure, which DFT may not use (14 atoms): 10 s on 4 vCPUs (AMD EPYC).", "The learned potential PET-OMat, screening and relaxations of candidate slabs, 4 runs (at most 128 atoms): from 46 s (1 face) to 9.4 min (16 faces) on 16 vCPUs (AMD EPYC), summing to 13 min.", "r²SCAN relaxation in a fixed cell, 6 runs (4 k-points, cell with vacuum): from 27 s (42 atoms, 5 steps) to 1.7 min (112 atoms, 5 steps) on 16 vCPUs (AMD EPYC), summing to 5.6 min.", "r²SCAN single point, 12 runs: from 12 s (28 atoms, 3×3×3 k-mesh) to 2.5 min (56 atoms, 56 k-points, cell with vacuum) on 16 vCPUs (AMD EPYC), summing to 10 min.", "r²SCAN single point, 4 runs: from 18 s (14 atoms, 48 k-points) to 37 s (42 atoms, 3 k-points, cell with vacuum) on 4 vCPUs (AMD EPYC), summing to 95 s.", "r²SCAN single point with band energies, 3 runs (cell with vacuum): from 2.1 min (70 atoms, 10 k-points, bands at 21 k-points) to 3.6 min (112 atoms, 4 k-points, bands at 14 k-points) on 16 vCPUs (AMD EPYC), summing to 7.8 min.", "r²SCAN single point with band energies, 2 runs (14 atoms, bands at 1 k-point): 10 s (24 k-points) and 12 s (36 k-points) on 4 vCPUs (AMD EPYC).", "HSE06 single point with band energies (14 atoms, 36 k-points, bands at 2 k-points): 31 s on 16 vCPUs (AMD EPYC).", "HSE06 single point, 3 runs (cell with vacuum): from 62 s (42 atoms, 3 k-points) to 2.8 min (70 atoms, 2 k-points) on 16 vCPUs (AMD EPYC), summing to 5.5 min.", "Together these used 11 vCPU-hours.", "These runs were for 4 cuts of its faces together."]}}